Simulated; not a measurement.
{"formula": "BaAlSiF", "space_group": "P4/nmm", "property": "relaxed structure and formation energy", "method": {"name": "r²SCAN", "program": "dft", "known_error": "On compounds other than oxides and halides in our tests, it missed measured formation enthalpies by 0.06 eV per atom and volumes by 1.6% on average. Its competing phases and elements may have used one too. Put on one zero, their energies agreed within 0.13 meV per atom in nine of ten, but about one magnetic run in fifty ended in another state."}, "notes": ["A learned potential took the relaxation's first steps, and DFT finished it. No distortion of lower symmetry was looked for, except any that an order of spins or orbitals brings, so the crystal may be unstable against one.", "The hull is built from a list of measured and predicted phases of these elements, in the same method. Most of those were relaxed by a learned potential and then loosely by DFT, which in a few left the potential's cell as it was.", "The formation energy is relative to bcc Ba, fcc Al, diamond Si and F₂ molecules.", "Our list of phases has no other structure of this formula, so none was compared."], "caution": "Some of these results are doubtful; see the notes after them.", "structure": {"origin_choice": 2, "cell": {"a": 4.204, "c": 9.877}, "sites": [["Ba", "2c", 0.25, 0.25, 0.3405], ["Al", "2a", 0.75, 0.25, 0], ["Si", "2c", 0.25, 0.25, 0.8508], ["F", "2b", 0.75, 0.25, 0.5]], "relaxed_in": "r²SCAN", "before_relaxation": {"source": "a calculated one from the Alexandria database", "space_group": "P4/nmm", "origin_choice": 2, "cell": {"a": 4.237, "c": 9.931}, "sites": [["Ba", "2c", 0.25, 0.25, 0.3382], ["Al", "2a", 0.75, 0.25, 0], ["Si", "2c", 0.25, 0.25, 0.8509], ["F", "2b", 0.75, 0.25, 0.5]]}}, "values": {"formation_energy_eV_per_atom": -1.813, "energy_above_hull_meV_per_atom": 0, "cohesive_energy_eV_per_atom": 4.61, "band_gap_eV": 0.0, "states_at_fermi_level_per_eV_per_atom": 0.12, "unenhanced_sommerfeld_coefficient_mJ_per_K2_per_mol_of_atoms": 0.27, "density_g_per_cm3": 4.02, "volume_Å3_per_atom": 21.82, "magnetic_order": "none", "dimensions_of_bonding": 3, "is_polar": false, "nearest_neighbours_Å": {"Al–Si": 2.57, "Ba–F": 2.63}, "neighbours": {"Ba": "4 F at 2.63 Å and 4 Si at 3.52 Å", "Al": "4 Si at 2.57 Å and 4 Al at 2.97 Å", "Si": "4 Al at 2.57 Å and 4 Ba at 3.52 Å", "F": "4 Ba at 2.63 Å [FBa₄ tetrahedron]"}, "shortest_distances_of_other_pairs_Å": {"Ba–Al": 3.97}, "lowest_mixture_of_other_formulas": [{"formula": "BaAl2Si2", "space_group": "Pnma", "share_of_atoms": 0.625, "formation_energy_eV_per_atom": -0.369, "structure_is_from": "the Materials Project"}, {"formula": "BaF2", "space_group": "Fm-3m", "share_of_atoms": 0.375, "formation_energy_eV_per_atom": -4.183, "structure_is_from": "the Materials Project"}], "energy_above_that_mixture_meV_per_atom": -14}, "notes_on_the_results": {"notes": ["The states at the Fermi level are averaged over about 0.1 eV. Its bands overlap so little that this average may be what gives it most of them, so they and the Sommerfeld coefficient are only rough.", "Through its 4 F, Ba shares edges with 4 Ba, and corners with 4 Ba (Ba–F–Ba 106°). That count leaves out Al and Si.", "The relaxed crystal is itself among the listed phases, one from Alexandria.", "No moments survive from a start with parallel spins.", "It has no gap, as the valence and conduction bands overlap, by at least 0.20 eV.", "Its bands, in r²SCAN, touch or overlap only slightly, and that functional can close a real gap."]}, "run_times": {"relaxation_and_ground_state": ["The learned potential PET-MAD, first guess at the structure, which DFT may not use (8 atoms): 16 s on 4 vCPUs (Intel Xeon).", "r²SCAN single point, 4 runs (8 atoms): from 10 s (486 k-points) to 14 s (64 k-points, spin-polarised) on 4 vCPUs (AMD EPYC), summing to 47 s.", "r²SCAN relaxation (8 atoms, 256 k-points, 5 steps): 19 s on 4 vCPUs (AMD EPYC).", "r²SCAN single point with band energies, 3 runs (8 atoms, 256 k-points): from 9 s (bands at 11 k-points) to 19 s (bands at 126 k-points) on 4 vCPUs (AMD EPYC), summing to 37 s.", "r²SCAN single point with band energies (8 atoms, 256 k-points, bands at 414 k-points): 9 s on 16 vCPUs (AMD EPYC).", "Together these used 10 vCPU-minutes."]}}